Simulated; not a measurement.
{"formula": "Ba4Ta2O9", "space_group": "P6_3/m", "property": "phonon spectrum", "method": {"name": "harmonic phonons by finite displacements in r²SCAN", "program": "The DFT code for the forces and phonopy 4.13 for the interpolation, with our own scripts for the force constants and sums", "known_error": "In our tests of r²SCAN on insulators without moments, the highest optical frequency at Γ, without any longitudinal shift, was typically 1.3% from the measured one (91 crystals) and the entropy at 298 K 1.2% (62), with nine in ten within about 6 and 4%, but one soft polar mode was 30% too low."}, "notes": ["The force constants are from frozen waves at 4 distinct wavevectors, on a superlattice that is at least 12 Å across.", "The LO–TO splitting is from Born charges and ε∞ found by perturbation theory with r²SCAN.", "The sums over the modes are given whether or not the crystal survives to each temperature, and leave out anharmonicity and thermal expansion.", "An instability between the calculated wavevectors could be missed, as could a weak one to a uniform strain.", "The Debye temperature is that of a Debye spectrum with the same mean frequency, and can lie far from the usual one, which rests on the sound waves.", "The dispersion's lines are in the reciprocal axes of the conventional cell, and run from Γ up to the wave that doubles the primitive cell. A point with * is interpolated, which is least sure for the lowest branches, and can make a real mode imaginary. At ζ = 0 the longitudinal modes have their shift for that direction.", "The values leave out spin–orbit coupling.", "The remaining notes are on the crystal's structure and ground state.", "In a wide-gap oxide of Ti, V, Nb, Ta, Mo or W, the gap in r²SCAN is typically 0 to 15% below the measured edge of absorption, by our tests."], "caution": "Some of these results are doubtful; see the notes after them.", "values": {"has_imaginary_modes": null, "highest_frequency_cm-1": 803, "optical_frequencies_at_gamma_cm-1": [38, 38, 42, 42, 47, 49, 49, 71, 76, 80, 89, 89, 94, 94, 96, 97, 101, 101, 101, 107, 107, 126, 126, 127, 127, 129, 129, 129, 130, 130, 142, 153, 153, 160, 160, 164, 167, 167, 170, 170, 170, 204, 212, 216, 224, 269, 273, 300, 300, 300, 300, 300, 304, 304, 314, 314, 316, 316, 323, 323, 355, 360, 365, 431, 431, 431, 431, 443, 443, 444, 444, 499, 532, 532, 585, 626, 626, 626, 626, 638, 638, 638, 638, 760, 793, 797, 803], "frequencies_at_zone_boundary_cm-1": {"M": [4, 30, 38, 52, 57, 59, 59, 60, 66, 70, 72, 73, 75, 77, 80, 82, 84, 87, 88, 92, 95, 97, 108, 110, 115, 118, 121, 127, 127, 127, 130, 138, 139, 143, 160, 167, 168, 169, 174, 179, 182, 186, 192, 194, 197, 204, 206, 209, 254, 254, 300, 301, 309, 310, 311, 313, 316, 318, 326, 329, 332, 333, 337, 343, 420, 420, 424, 424, 441, 443, 444, 444, 466, 469, 477, 479, 502, 506, 631, 632, 641, 642, 652, 663, 723, 741, 758, 768, 785, 791], "A": [22, 22, 22, 22, 36, 36, 48, 48, 48, 48, 77, 77, 86, 86, 92, 92, 92, 92, 99, 99, 104, 104, 104, 104, 127, 127, 127, 127, 129, 129, 129, 129, 148, 148, 157, 157, 157, 157, 167, 167, 169, 169, 169, 169, 211, 211, 218, 218, 271, 271, 300, 300, 300, 300, 308, 308, 308, 308, 321, 321, 321, 321, 357, 357, 364, 364, 431, 431, 431, 431, 444, 444, 444, 444, 532, 532, 585, 585, 626, 626, 626, 626, 638, 638, 638, 638, 789, 789, 801, 801], "L": [24, 24, 45, 45, 55, 55, 60, 60, 66, 66, 72, 72, 77, 77, 83, 83, 85, 85, 91, 91, 97, 97, 111, 111, 114, 114, 123, 123, 129, 129, 136, 136, 138, 138, 164, 164, 168, 168, 179, 179, 183, 183, 192, 192, 200, 200, 208, 208, 254, 254, 301, 301, 309, 309, 314, 314, 318, 318, 324, 324, 332, 332, 341, 341, 420, 420, 424, 424, 442, 442, 443, 443, 467, 467, 478, 478, 504, 504, 632, 632, 641, 641, 657, 657, 732, 732, 763, 763, 788, 788]}, "dispersion_cm-1": {"(ζ, 0, 0)": {"ζ = 0": [0, 0, 0, 38, 38, 42, 42, 47, 49, 49, 71, 76, 80, 89, 89, 93, 94, 96, 97, 101, 101, 101, 107, 118, 126, 126, 127, 127, 129, 129, 130, 130, 142, 149, 153, 153, 160, 160, 164, 167, 170, 170, 170, 188, 204, 212, 216, 224, 269, 273, 300, 300, 300, 300, 304, 304, 312, 314, 314, 316, 323, 323, 355, 360, 365, 391, 431, 431, 431, 439, 443, 443, 444, 444, 499, 532, 532, 585, 625, 626, 626, 638, 638, 638, 638, 732, 760, 793, 797, 804], "ζ = 1/4*": [28, 34, 36, 46, 47, 49, 54, 59, 66, 67, 69, 73, 74, 81, 86, 90, 91, 91, 94, 94, 100, 102, 105, 108, 112, 120, 120, 126, 127, 128, 130, 133, 139, 147, 157, 164, 165, 166, 167, 174, 176, 179, 186, 189, 204, 207, 207, 215, 261, 264, 299, 303, 305, 306, 309, 313, 315, 316, 321, 323, 327, 327, 343, 347, 402, 409, 427, 427, 443, 443, 444, 447, 449, 454, 485, 500, 519, 520, 629, 630, 638, 638, 648, 655, 698, 735, 760, 780, 790, 797], "ζ = 1/2": [4, 30, 38, 52, 57, 59, 59, 60, 66, 70, 72, 73, 75, 77, 80, 82, 84, 87, 88, 92, 95, 97, 108, 110, 115, 118, 121, 127, 127, 127, 130, 138, 139, 143, 160, 167, 168, 169, 174, 179, 182, 186, 192, 194, 197, 204, 206, 209, 254, 254, 300, 301, 309, 310, 311, 313, 316, 318, 326, 329, 332, 333, 337, 343, 420, 420, 424, 424, 441, 443, 444, 444, 466, 469, 477, 479, 502, 506, 631, 632, 641, 642, 652, 663, 723, 741, 758, 768, 785, 791]}, "(ζ, ζ, 0)": {"ζ = 0": [0, 0, 0, 38, 38, 42, 42, 47, 49, 49, 71, 76, 80, 89, 89, 93, 94, 96, 97, 101, 101, 101, 107, 118, 126, 126, 127, 127, 129, 129, 130, 130, 142, 149, 153, 153, 160, 160, 164, 167, 170, 170, 170, 188, 204, 212, 216, 224, 269, 273, 300, 300, 300, 300, 304, 304, 312, 314, 314, 316, 323, 323, 355, 360, 365, 391, 431, 431, 431, 439, 443, 443, 444, 444, 499, 532, 532, 585, 625, 626, 626, 638, 638, 638, 638, 732, 760, 793, 797, 804], "ζ = 1/3*": [30, 36, 38, 38, 57, 57, 58, 58, 69, 69, 71, 72, 76, 76, 79, 79, 83, 83, 97, 98, 98, 105, 105, 107, 118, 118, 121, 121, 129, 129, 132, 138, 144, 152, 160, 160, 167, 167, 175, 185, 185, 188, 192, 199, 199, 201, 203, 203, 258, 258, 302, 311, 311, 312, 313, 316, 322, 322, 326, 326, 336, 336, 347, 347, 377, 377, 441, 442, 442, 444, 444, 447, 470, 470, 476, 476, 500, 500, 639, 639, 640, 640, 648, 663, 728, 744, 761, 761, 786, 786], "ζ = 1/2": [4, 30, 38, 52, 57, 59, 59, 60, 66, 70, 72, 73, 75, 77, 80, 82, 84, 87, 88, 92, 95, 97, 108, 110, 115, 118, 121, 127, 127, 127, 130, 138, 139, 143, 160, 167, 168, 169, 174, 179, 182, 186, 192, 194, 197, 204, 206, 209, 254, 254, 300, 301, 309, 310, 311, 313, 316, 318, 326, 329, 332, 333, 337, 343, 420, 420, 424, 424, 441, 443, 444, 444, 466, 469, 477, 479, 502, 506, 631, 632, 641, 642, 652, 663, 723, 741, 758, 768, 785, 791]}, "(0, 0, ζ)": {"ζ = 0": [0, 0, 0, 38, 38, 42, 42, 47, 49, 49, 76, 80, 84, 89, 89, 93, 93, 96, 97, 101, 101, 101, 107, 107, 126, 126, 127, 127, 129, 129, 129, 130, 130, 153, 153, 160, 160, 164, 164, 167, 167, 170, 170, 170, 204, 212, 216, 224, 269, 273, 300, 300, 300, 300, 304, 304, 314, 314, 316, 316, 323, 323, 355, 360, 363, 365, 431, 431, 431, 431, 443, 443, 444, 444, 532, 532, 585, 585, 625, 625, 626, 626, 638, 638, 638, 638, 786, 793, 797, 804], "ζ = 1/4*": [12, 12, 20, 32, 32, 45, 46, 46, 49, 49, 76, 79, 84, 90, 90, 91, 93, 93, 98, 101, 102, 102, 106, 106, 126, 126, 127, 127, 129, 129, 129, 129, 136, 154, 154, 159, 159, 159, 165, 167, 167, 169, 170, 170, 207, 214, 215, 222, 269, 272, 300, 300, 300, 300, 305, 305, 311, 311, 319, 319, 323, 323, 356, 359, 363, 364, 431, 431, 431, 431, 443, 443, 444, 444, 532, 532, 585, 585, 626, 626, 626, 626, 638, 638, 638, 638, 787, 791, 799, 803], "ζ = 1/2": [22, 22, 22, 22, 36, 36, 48, 48, 48, 48, 77, 77, 86, 86, 92, 92, 92, 92, 99, 99, 104, 104, 104, 104, 127, 127, 127, 127, 129, 129, 129, 129, 148, 148, 157, 157, 157, 157, 167, 167, 169, 169, 169, 169, 211, 211, 218, 218, 271, 271, 300, 300, 300, 300, 308, 308, 308, 308, 321, 321, 321, 321, 357, 357, 364, 364, 431, 431, 431, 431, 444, 444, 444, 444, 532, 532, 585, 585, 626, 626, 626, 626, 638, 638, 638, 638, 789, 789, 801, 801]}}, "density_of_states": {"bin_width_cm-1": 50, "percent_of_modes": [5, 18, 15, 12, 4, 2, 15, 1, 8, 4, 3, 0, 5, 2, 2, 4, 0]}, "mean_frequency_cm-1": 282, "mean_frequency_by_element_cm-1": {"Ba": 99, "Ta": 177, "O": 386}, "debye_temperature_of_the_mean_frequency_K": 540, "widest_gap_cm-1": 40, "branch_groups": [{"branches": 48, "range_cm-1": [0, 224], "kinetic_energy_percent": {"Ba": 49, "O": 30, "Ta": 20}}, {"branches": 2, "range_cm-1": [254, 273], "kinetic_energy_percent": {"O": 89, "Ta": 10}}, {"branches": 28, "range_cm-1": [299, 585], "kinetic_energy_percent": {"O": 94}}, {"branches": 8, "range_cm-1": [625, 744], "kinetic_energy_percent": {"O": 93}}, {"branches": 4, "range_cm-1": [758, 803], "kinetic_energy_percent": {"O": 98}}], "zero_point_energy_meV_per_atom": 52.4, "vibrational_free_energy_meV_per_atom": {"50 K": 52, "100 K": 48, "200 K": 32, "298 K": 8, "600 K": -106, "1000 K": -314}, "vibrational_entropy_J_per_K_mol_atoms": {"50 K": 3.8, "100 K": 10.0, "200 K": 20.2, "298 K": 27.9, "600 K": 43.5, "1000 K": 55.8}, "isochoric_heat_capacity_J_per_K_mol_atoms": {"50 K": 6.3, "100 K": 11.7, "200 K": 17.7, "298 K": 20.6, "600 K": 23.6, "1000 K": 24.4}, "isochoric_specific_heat_at_298_K_J_per_g_K": 0.293, "mean_on_site_force_constant_N_per_m": {"Ba": 99, "Ta": 572, "O": 179}, "rms_displacement_along_one_axis_at_298_K_Å": null, "rms_displacement_along_one_axis_at_0_K_Å": null, "rms_displacement_by_axis_at_298_K_Å": null}, "structure": {"cell": {"a": 6.095, "c": 16.527}, "sites": [["Ba", "2a", 0, 0, 0.25], ["Ba", "2b", 0, 0, 0], ["Ba", "4f", "1/3", "2/3", 0.1336], ["Ta", "4f", "1/3", "2/3", 0.6596], ["O", "6h", 0.4739, 0.046, 0.25], ["O", "12i", 0.1089, 0.3562, 0.6084]], "relaxed_in": "r²SCAN", "starting_structure": "a calculated one from the Materials Project"}, "ground_state": {"method": "r²SCAN", "program": "dft", "energy_above_hull_meV_per_atom": 0, "magnetic_order": "none"}, "notes_on_the_results": {"notes": ["The mode of 4 cm⁻¹ at M is within the calculation's noise of zero, and so might be imaginary.", "The optical frequencies at Γ are without the shift of the longitudinal modes, which takes none above the highest.", "The zone's boundary is listed only where a wave doubles the cell. The softest mode there has 38% of its kinetic energy on Ta, 37% on Ba and 25% on O. O moves furthest.", "A mode at Γ or on the zone's boundary is too soft, beside the calculation's noise, to be sure of its frequency or that it's real, so the displacements are unsettled and may be far off, and the sums at 50 to 200 K are less sure than the rest."]}, "run_times": {"this_property": ["r²SCAN single point (30 atoms, 32 k-points): 15 s on 4 vCPUs (AMD EPYC).", "r²SCAN single point, 75 runs: from 13 s (30 atoms, 32 k-points) to 41 s (60 atoms, 16 k-points) on 16 vCPUs (AMD EPYC), summing to 33 min.", "r²SCAN DFPT permittivity and Born charges with their ground state (30 atoms, 32 k-points, further k-points of its own for the field's response): 27 s on 16 vCPUs (AMD EPYC).", "phonopy, phonon spectrum and thermal properties from given force constants (30 atoms): 7 s on 4 vCPUs (AMD EPYC).", "phonopy, phonon density of states from given force constants (30 atoms): 3 s on 4 vCPUs (AMD EPYC).", "phonopy, phonon dispersion from given force constants (30 atoms): 2 s on 4 vCPUs (AMD EPYC).", "Together these used 9.0 vCPU-hours."]}}